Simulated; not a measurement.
{"layers_of": "dmpd", "formula": "C7H11", "series": "Only the coverage changes.", "abbreviations": {"dmpd": "2,4-dimethylpentadienyl, C7H11"}, "face": "Ru(10-15)", "about": "Part of a network of reactions for the thermal atomic layer deposition of Ru on itself. The slab was cut from the crystal at rev-vdW-DF2's lattice (a = 2.711, c = 4.276 Å), and is 7.2 Å thick, with its lowest 50% of atoms held. It has narrow (0001) terraces, between steps of both close-packed sorts. In rev-vdW-DF2's tests of this slab with Cl, CO and an adatom, a finer k-mesh than the energies' moved an energy of adsorption by up to 0.01 eV (0.6%), a wider cell (where the site was the same) by 0.01 eV (0.6%), and more held layers by 0.13 eV (7.0%), where the percentages are of those energies' mean size.", "method": "Plane-wave PAW DFT in our DFT code. rev-vdW-DF2 made the structures and vibrations, from starts that learned potentials proposed, and r²SCAN+rVV10, optB88-vdW and RPBE are single points on those structures. optB88-vdW is close kin to rev-vdW-DF2, so their agreement shows little. RPBE has no dispersion, so it binds large fragments too weakly, to the slab and to each other. A star marks what is adsorbed. Energies are electronic, with no zero-point energy unless they say so. PET-MAD ran with D3 dispersion. The slab is Ru80, with its lowest 40 atoms held, in a cell of 1.35 nm² by 27.5 Å, with a dipole correction. Its k-mesh is 2×2 shifted for structures and 3×3 for energies, which are extrapolated from a Gaussian smearing of 0.2 eV. Each energy had a search for lower electronic states. rev-vdW-DF2's also tested for a magnet, and the other methods have spin only where it found one. Each layer is the lowest that was found with every copy whole and touching the slab, and with no atom of the slab over about 1.8 Å from its site. It has to repeat with the cell, so an order that doesn't fit is missed. Copies may not come within bonding distance, of about 1.25 single bonds, except by metal, Si or B atoms, or as bare P. Nothing here tests a layer against breaking up, or against a compound of the film. The cell holds only a few copies, and some counts can't pack evenly in it. So where the binding jumps, and by how much, depends on the cell as well as on the ligand. ", "known_errors": ["Against 9 binding energies of H, O and small molecules on Ru, Rh and Ir, derived from measurements, the mean absolute error was 0.33 eV (29% of the mean size) in rev-vdW-DF2, 0.49 (43%) in r²SCAN+rVV10, 0.33 (29%) in optB88-vdW and 0.29 (25%) in RPBE. In rev-vdW-DF2, all of them were too strong. RPBE's error is mostly that of NH₃ and two alkanes, which it binds too weakly or not at all. In rev-vdW-DF2, 7 differences between them of over 0.2 eV (0.61 on average) were 25% off, and 100% had the right sign. So rev-vdW-DF2 missed our pass mark (0.2 eV and 25%, with differences under 50% off and 85% right in sign). Trends between faces are barely tested. No measured case had a halogen, a precursor or a large ligand, or was on Mo or a compound.", "Against the 7 densest layers seen in vacuum on Ru and Rh, the mean absolute error was 0.10 of a layer (17% of the mean size) in rev-vdW-DF2, 0.14 (23%) in r²SCAN+rVV10, 0.10 (17%) in optB88-vdW and 0.08 (14%) in RPBE. Ours end where one more molecule binds by under 30 kT, partly at assumed temperatures, and Cl's and Br's were 56% and 31% too dense in rev-vdW-DF2, though slow sticking may limit the measured ones. Against 2 measured falls of binding with coverage on Ru, the mean absolute error was 0.18 eV (41% of the mean size) in rev-vdW-DF2, 0.15 (34%) in r²SCAN+rVV10, 0.18 (40%) in optB88-vdW and 0.07 (16%) in RPBE. So rev-vdW-DF2 met our pass mark (20% in the layers, and 0.2 eV and 50% in the falls). No measured case was of a large ligand, or on Mo or a compound.", "For 42 random fragments and faces, a search twice as long from another seed differed by 0.010 eV a copy on average over 216 counts (4% of their mean change with coverage), and 0.24 at worst, where no atom of the slab had moved by over 0.8 Å. Where one had, it was 0.037 eV a copy on average over 69 counts (11% of their mean change with coverage), and 0.23 at worst.", "In 54 random cases with no spin in the narrower cells, VASP's r²SCAN+rVV10 gave the changes in a copy's mean energy with coverage within 0.011 eV of this program's on average (2.4% of their mean size), and 0.05 eV at worst."], "search": "At each count the learned potential PET-MAD began 64 to 96 relaxations, of ordered and random arrangements and of changes to the lowest. Another learned potential also ranked the lowest, with short anneals. DFT relaxed up to 5 of each count, and a lower one may exist.", "reaction": "7 CH4(g) → dmpd* + 8.5 H2(g)", "how_to_read": "A further copy's energy is the mean for those added since the row before. Structures have z from the clean slab's highest atom, and leave out H. Distances between copies leave out H.", "clean_face_in_rev-vdW-DF2": {"sides_Å": [[12.57, 0.0], [-1.17, 10.78]], "repeats_of_its_smallest_cell": 4, "work_function_eV": 4.87, "highest_atoms_Å": "Ru 11.09 9.38 -2.29; Ru 11.38 6.69 -2.30; Ru 11.67 3.99 -2.30; Ru 11.97 1.30 -2.30; Ru 3.05 8.51 -1.58; Ru 3.34 5.82 -1.58; Ru 3.63 3.12 -1.58; Ru 3.93 0.43 -1.58; Ru 9.04 7.80 -1.49; Ru 9.34 5.10 -1.49; Ru 9.63 2.41 -1.49; Ru 8.75 10.49 -1.49; Ru 0.99 6.92 -0.91; Ru 1.29 4.23 -0.91; Ru 1.58 1.53 -0.91; Ru 0.70 9.62 -0.91; Ru 6.67 8.90 -0.76; Ru 6.97 6.21 -0.76; Ru 7.26 3.52 -0.76; Ru 7.55 0.82 -0.76; Ru 11.30 8.04 -0.15; Ru 11.60 5.35 -0.15; Ru 11.89 2.65 -0.15; Ru 11.01 10.74 -0.15; Ru 4.74 7.33 0.00; Ru 5.03 4.64 0.00; Ru 5.32 1.94 0.00; Ru 4.44 10.03 0.00"}, "layers": [{"copies": 1, "per_nm²": 0.7, "each_further_copy_eV": {"rev-vdW-DF2": 3.12, "r²SCAN+rVV10": 3.47, "optB88-vdW": 3.18, "RPBE": 5.69, "range": "2.57 eV, 66% of their mean size (0.35 eV without RPBE)", "signs": "agree"}, "in_rev-vdW-DF2": {"copies_by_their_bonds": {"C to 1 Ru (×2); C to 2 Ru (×3)": 1}, "bonds_to_the_slab_Å": {"C–Ru": "2.15 to 2.52"}, "mean_bader_charge_e": -0.47, "work_function_eV": 4.31, "largest_move_of_a_slab_atom_Å": 0.07, "structure_Å": "C -1.61 6.37 1.75; C -0.62 5.35 2.04; C 0.72 5.76 2.59; C -1.08 3.97 1.92; C -0.34 2.73 2.04; C -1.09 1.51 1.75; C 1.06 2.60 2.59"}}, {"copies": 2, "per_nm²": 1.5, "each_further_copy_eV": {"rev-vdW-DF2": 3.55, "r²SCAN+rVV10": 3.96, "optB88-vdW": 3.58, "RPBE": 6.31, "range": "2.76 eV, 63% of their mean size (0.41 eV without RPBE)", "signs": "agree"}, "mean_of_all_copies_eV": {"rev-vdW-DF2": 3.33, "r²SCAN+rVV10": 3.72, "optB88-vdW": 3.38, "RPBE": 6.0}, "in_rev-vdW-DF2": {"copies_by_their_bonds": {"C to 1 Ru (×3); C to 2 Ru (×2)": 1, "C to 1 Ru (×2); C to 2 Ru (×3)": 1}, "bonds_to_the_slab_Å": {"C–Ru": "2.15 to 2.52"}, "to_the_nearest_other_copy_Å": "4.00", "mean_bader_charge_e": -0.53, "work_function_eV": 3.87, "largest_move_of_a_slab_atom_Å": 0.07, "structure_Å": "C 4.65 5.73 1.93; C 5.62 4.66 2.13; C 7.03 5.05 2.53; C 5.11 3.30 2.08; C 5.84 2.04 2.15; C 5.05 0.83 1.94; C 7.27 1.89 2.61; C -1.63 6.37 1.74; C -0.64 5.34 2.03; C 0.70 5.75 2.59; C -1.10 3.96 1.92; C -0.35 2.72 2.03; C -1.10 1.50 1.74; C 1.05 2.60 2.59"}}, {"copies": 3, "per_nm²": 2.2, "each_further_copy_eV": {"rev-vdW-DF2": 6.14, "r²SCAN+rVV10": 6.68, "optB88-vdW": 6.1, "RPBE": 9.86, "range": "3.76 eV, 52% of their mean size (0.58 eV without RPBE)", "signs": "agree"}, "mean_of_all_copies_eV": {"rev-vdW-DF2": 4.27, "r²SCAN+rVV10": 4.7, "optB88-vdW": 4.29, "RPBE": 7.29}, "in_rev-vdW-DF2": {"copies_by_their_bonds": {"C to 1 Ru (×4); C to 2 Ru": 2, "C to 1 Ru (×4); C to 2 Ru; H to 1 Ru": 1}, "bonds_to_the_slab_Å": {"C–Ru": "2.11 to 2.49", "H–Ru": "1.99"}, "to_the_nearest_other_copy_Å": "2.91 to 3.32", "mean_bader_charge_e": -0.53, "work_function_eV": 3.6, "largest_move_of_a_slab_atom_Å": 0.13, "structure_Å": "C 10.72 2.94 1.62; C 10.63 4.40 1.84; C 9.29 4.87 2.37; C 11.78 5.19 2.18; C 13.13 4.96 1.83; C 13.66 3.75 1.23; C 14.17 5.91 2.38; C 10.16 8.08 1.63; C 9.78 9.48 1.73; C 8.33 9.77 1.90; C 10.67 10.49 2.14; C 12.06 10.44 1.88; C 12.71 9.22 1.32; C 12.89 11.50 2.55; C 6.59 -1.01 2.08; C 5.28 -0.56 2.31; C 4.33 -1.50 3.02; C 4.90 0.82 2.09; C 5.69 2.02 2.19; C 4.97 3.25 1.89; C 7.06 2.06 2.83"}}, {"copies": 4, "per_nm²": 3.0, "each_further_copy_eV": {"rev-vdW-DF2": 6.57, "r²SCAN+rVV10": 7.23, "optB88-vdW": 6.4, "RPBE": 9.13, "range": "2.73 eV, 37% of their mean size (0.83 eV without RPBE)", "signs": "agree"}, "mean_of_all_copies_eV": {"rev-vdW-DF2": 4.85, "r²SCAN+rVV10": 5.34, "optB88-vdW": 4.82, "RPBE": 7.75}, "in_rev-vdW-DF2": {"copies_by_their_bonds": {"C to 1 Ru (×3); C to 2 Ru; H to 1 Ru": 2, "C to 2 Ru; H to 1 Ru": 1, "C to 1 Ru (×3); C to 2 Ru (×2)": 1}, "bonds_to_the_slab_Å": {"C–Ru": "2.12 to 2.50", "H–Ru": "1.91 to 1.95"}, "to_the_nearest_other_copy_Å": "2.94 to 3.11", "mean_bader_charge_e": -0.47, "work_function_eV": 3.53, "largest_move_of_a_slab_atom_Å": 0.16, "structure_Å": "C 10.28 7.95 1.73; C 9.79 9.31 1.78; C 8.33 9.52 1.92; C 10.63 10.39 2.12; C 12.03 10.41 1.88; C 12.72 9.22 1.29; C 12.82 11.44 2.63; C 6.37 7.69 5.42; C 7.00 6.95 4.50; C 8.45 6.56 4.68; C 6.34 6.56 3.24; C 5.09 6.04 3.11; C 4.39 5.96 1.79; C 4.28 5.57 4.29; C 6.56 -1.16 2.08; C 5.24 -0.75 2.32; C 4.30 -1.61 3.12; C 4.85 0.61 2.02; C 5.65 1.78 2.23; C 4.98 3.04 2.00; C 6.96 1.75 3.00; C 10.77 2.62 1.69; C 10.34 4.00 1.74; C 8.87 4.29 1.87; C 11.24 5.02 2.13; C 12.64 4.99 1.88; C 13.31 3.78 1.30; C 13.51 5.98 2.60"}}], "denser_layers": "With 5 copies PET-MAD's relaxations left no such layer: two copies came within bonding distance (29 starts); a copy rose out of contact with the slab (2 starts); a copy broke up (1 start). DFT didn't try that count. So the last row is where the search ended, and a real layer may saturate before or after it.", "whether_the_methods_agree_on_further_copies": {"margin_eV": 0.05, "on_each_member's_sign": {"agree": 4, "disagree": 0}, "on_each_pair's_order": {"agree": 5, "disagree": 1}}, "run_times": ["a search for a fragment's layers with the learned potential PET-MAD (188 atoms): 3,252 s on 16 vCPUs (AMD EPYC).", "anneals by molecular dynamics, and relaxations with a learned potential, and not DFT, 4 runs (98 to 152 atoms): 109 to 151 s each on one shared H100.", "relaxations with a learned potential, and not DFT, 4 runs (98 to 152 atoms): 2 to 3 s each on one shared H100.", "rev-vdW-DF2 relaxation of a slab in our DFT code, 19 runs (80 to 152 atoms): 45 to 679 s each on 16 vCPUs (AMD EPYC).", "rev-vdW-DF2 single point on a slab in our DFT code, with a search for lower electronic states, 6 runs (80 to 152 atoms): 48 to 807 s each on 16 vCPUs (AMD EPYC).", "r²SCAN+rVV10 single point on a slab in our DFT code, with a search for lower electronic states, 5 runs (80 to 152 atoms): 332 to 404 s each on 16 vCPUs (AMD EPYC).", "optB88-vdW single point on a slab in our DFT code, with a search for lower electronic states, 5 runs (80 to 152 atoms): 48 to 128 s each on 16 vCPUs (AMD EPYC).", "RPBE single point on a slab in our DFT code, with a search for lower electronic states, 5 runs (80 to 152 atoms): 75 to 116 s each on 16 vCPUs (AMD EPYC)."]}